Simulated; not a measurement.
{"title": "Ni dissolved in ZrSi₂", "series": ["Guests in ZrSi₂, between the sites", "Guests in ZrSi₂, on the Si site", "Guests in ZrSi₂, on the Zr site", "Ni in silicides, between the sites", "Ni in silicides, on a metal's site", "Ni in silicides, on a non-metal's site"], "method": "Plane-wave PAW DFT in our DFT code, in a neutral periodic cell of the ideal crystal, of fixed size, at 0 K, with no zero-point energy or spin–orbit coupling. The learned potential PET-MAD-S 1.6 proposed starting structures, and gives none of the values. r²SCAN relaxed them with quicker settings: a 2×2×2 k-mesh, a smearing of 0.2 eV, coarser grids, larger cores for a host's late metals, and plane waves that fade out around 390 eV. r²SCAN's energies are single points at those structures, on a 5×5×5 mesh (interpolated from a coarser one) with that cutoff at 510 eV and a search for lower electronic and magnetic states, and are extrapolated from a smearing of 0.1 eV to none. PBEsol, RPBE and optB86b-vdW gave single points on the coarse mesh, with spin only where r²SCAN has moments and with those structures stretched to each one's own lattice, and take r²SCAN's correction for the mesh.", "definitions": "A solution energy is that of putting one guest atom in the crystal, and is positive where that costs energy. The guest comes from face-centred cubic Ni, whose atoms' moments, in μB, are 0.7 in r²SCAN, 0.6 in PBEsol, 0.7 in RPBE and 0.6 in optB86b-vdW. A removed host atom goes to a reservoir at either of two limits. Each is where the host meets that pure element (hexagonal close-packed Zr; diamond-cubic Si) or, if that comes first, where the other element's vacancies cost nothing. Each method has its own limits, which are named as in r²SCAN. These are outer bounds, which ignore antisites, the host's other compounds and any that the guest would form. A relaxation volume is by how much the defect would swell the crystal at a fixed shape (which the bulk modulus also assumes), from the cell's pressure. The strain energy is roughly what that swelling would take off the solution energy, and hasn't been taken off. A route's highest saddle includes the making of any vacancy, and so is its activation energy in equilibrium, along its easiest direction. Routes and sites that aren't listed aren't compared, and may be lower.", "known_errors": "These solution energies haven't been checked against measurements. Interstitials' barriers in compounds haven't been checked against measurements. In compounds, activation energies were on average 51% off the measured ones, and 9 of 10 were too high. That misses our mark for the values. In tests, a final mesh 1.6 times as dense moved 9 solution energies by 0.03 eV on average (0.9% of their size, and 0.06 eV at most). Cells of twice the size moved 15 solution energies by 0.05 eV on average (1.4% of their size, and 0.19 eV at most). VASP in our DFT code's place moved 9 solution energies by 0.01 eV on average (0.3% of their size, and 0.03 eV at most).", "doubts": ["Some of these results are doubtful; see the notes after them."], "host": {"name": "ZrSi₂", "structure": "ZrSi₂ type (C49)", "space_group": "Cmcm (63)", "r²SCAN lattice constants, Å": [3.688, 14.868, 3.666], "r²SCAN bulk modulus, GPa": 133, "supercell": "120 sites, at least 13.93 Å from their images", "formation energy, eV per atom": {"r²SCAN": -0.66, "PBEsol": -0.76, "RPBE": -0.63, "optB86b-vdW": -0.67}, "r²SCAN mean Bader charges, e": {"Zr": 1.44, "Si": -0.72}, "r²SCAN chemical potentials, in eV from the pure elements'": {"Zr-rich (where Si vacancies cost nothing)": {"Zr": -0.4, "Si": -0.79}, "Si-rich": {"Zr": -1.99, "Si": 0.0}}}, "sites": {"on the Zr site": {"solution energy, eV": {"against pure Zr": {"r²SCAN": 2.88, "PBEsol": 2.88, "RPBE": 2.61, "optB86b-vdW": 2.79}, "Zr-rich (where Si vacancies cost nothing)": {"r²SCAN": 2.48, "PBEsol": 2.88, "RPBE": 2.39, "optB86b-vdW": 2.79}, "Si-rich": {"r²SCAN": 0.89, "PBEsol": 0.6, "RPBE": 0.73, "optB86b-vdW": 0.78}}, "agreement": "r²SCAN, PBEsol, RPBE and optB86b-vdW put its value against pure Zr from 2.61 to 2.88 eV, a spread of 9% of r²SCAN's value.", "in r²SCAN": {"guest's nearest atoms' distances, Å": {"Si": [2.26, 2.28, 2.28, 2.28, 2.89, 2.89, 2.93, 2.94]}, "guest's Bader charge, e": -0.53, "guest's Bader volume, Å³": 14.2, "guest's moment, μB": 0.0, "relaxation volume, Å³": -4.3, "those distances in the perfect crystal, Å": {"Si": [2.72, 2.72, 2.72, 2.72, 2.82, 2.82, 2.82, 2.82, 2.98, 2.98]}, "guest's distance from the site, Å": 0.88, "largest move of a host atom, Å": 0.2, "strain energy of the fixed cell, eV": 0.0, "atoms around the guest (x y z from it, Å)": "Si 0.00 -1.32 1.84; Si -1.87 -1.30 -0.03; Si 1.87 -1.30 -0.03; Si 0.00 -1.30 -1.88; Si -1.69 1.61 1.71; Si 1.69 1.61 1.71; Si -1.69 1.62 -1.77; Si 1.70 1.62 -1.77"}}, "on the Si site": {"solution energy, eV": {"against pure Si": {"r²SCAN": -0.14, "PBEsol": 0.07, "RPBE": -0.13, "optB86b-vdW": -0.07}, "Zr-rich (where Si vacancies cost nothing)": {"r²SCAN": -0.93, "PBEsol": -1.07, "RPBE": -0.96, "optB86b-vdW": -1.07}, "Si-rich": {"r²SCAN": -0.14, "PBEsol": 0.07, "RPBE": -0.13, "optB86b-vdW": -0.07}}, "agreement": "r²SCAN, PBEsol, RPBE and optB86b-vdW put its value against pure Si from -0.14 to 0.07 eV, a spread of 150% of r²SCAN's value, and differ on its sign.", "in r²SCAN": {"guest's nearest atoms' distances, Å": {"Si": [2.21, 2.21], "Zr": [2.75, 2.75, 2.75, 2.75]}, "guest's Bader charge, e": -1.05, "guest's Bader volume, Å³": 16.3, "guest's moment, μB": 0.0, "relaxation volume, Å³": -1.1, "those distances in the perfect crystal, Å": {"Si": [2.39, 2.39], "Zr": [2.72, 2.72, 2.72, 2.72, 2.98, 2.98]}, "guest's distance from the site, Å": 0.06, "largest move of a host atom, Å": 0.16, "strain energy of the fixed cell, eV": 0.0, "atoms around the guest (x y z from it, Å)": "Si 0.00 1.33 -1.76; Si 0.00 1.33 1.76; Zr -1.85 -0.86 1.84; Zr 1.85 -0.86 -1.84; Zr 1.85 -0.86 1.84; Zr -1.85 -0.86 -1.84; Zr -1.86 2.29 0.00; Zr 1.86 2.29 0.00; Si 0.00 -2.98 1.82; Si 0.00 -2.98 -1.82; Si -1.83 -2.98 0.00; Si 1.83 -2.98 0.00", "each Wyckoff site's energy over the lowest, with the quicker settings, eV": [["4c", 0.0], ["4c", 0.12]]}}, "added, as an interstitial": {"solution energy, eV": {"r²SCAN": -1.11, "PBEsol": -1.08, "RPBE": -0.94, "optB86b-vdW": -0.94}, "agreement": "r²SCAN, PBEsol, RPBE and optB86b-vdW put it from -1.11 to -0.94 eV, a spread of 15% of r²SCAN's value.", "in r²SCAN": {"form": "The guest lies off the sites, 2.01 Å from the nearest.", "guest's nearest atoms' distances, Å": {"Si": [2.22, 2.22, 2.23, 2.23, 2.23]}, "guest's Bader charge, e": -1.17, "guest's Bader volume, Å³": 13.6, "guest's moment, μB": 0.0, "relaxation volume, Å³": 8.4, "atoms around the guest (x y z from it, Å)": "Si 0.00 0.85 2.05; Si 0.00 0.85 -2.05; Si -2.05 0.87 0.00; Si 2.05 0.87 0.00; Si 0.00 -2.23 0.00; Zr -1.86 -1.32 1.85; Zr -1.86 -1.32 -1.85; Zr 1.86 -1.32 1.85; Zr 1.86 -1.32 -1.85; Zr 0.00 2.96 0.00", "strain energy of the fixed cell, eV": 0.01}}}, "compared": {"Zr-rich (where Si vacancies cost nothing)": {"lowest of these sites": {"r²SCAN": "interstitial", "PBEsol": "interstitial", "RPBE": "Si site", "optB86b-vdW": "Si site"}, "each route's highest saddle over the guest on its lowest site, eV": {"as an interstitial": {"r²SCAN": 3.11, "PBEsol": 3.07, "RPBE": 2.9, "optB86b-vdW": 3.15}, "by Zr vacancies": {"r²SCAN": 9.9, "PBEsol": 10.92, "RPBE": 9.55, "optB86b-vdW": 10.58}, "by Si vacancies": {"r²SCAN": 1.58, "PBEsol": 1.36, "RPBE": 1.23, "optB86b-vdW": 1.32}}, "lowest of these routes": {"r²SCAN": "by Si vacancies", "PBEsol": "by Si vacancies", "RPBE": "by Si vacancies", "optB86b-vdW": "by Si vacancies"}}, "Si-rich": {"lowest of these sites": {"r²SCAN": "interstitial", "PBEsol": "interstitial", "RPBE": "interstitial", "optB86b-vdW": "interstitial"}, "each route's highest saddle over the guest on its lowest site, eV": {"as an interstitial": {"r²SCAN": 3.11, "PBEsol": 3.07, "RPBE": 2.88, "optB86b-vdW": 3.02}, "by Zr vacancies": {"r²SCAN": 6.73, "PBEsol": 6.36, "RPBE": 6.2, "optB86b-vdW": 6.43}, "by Si vacancies": {"r²SCAN": 3.17, "PBEsol": 3.64, "RPBE": 2.87, "optB86b-vdW": 3.21}}, "lowest of these routes": {"r²SCAN": "as an interstitial", "PBEsol": "as an interstitial", "RPBE": "by Si vacancies", "optB86b-vdW": "as an interstitial"}}}, "notes_on_the_results": {"doubts": ["The route by Zr vacancies has doubts, which its own record lists.", "The route by Si vacancies has doubts, which its own record lists."]}, "run_times": ["r²SCAN relaxation of the perfect supercell, in our DFT code (120 atoms): 83 s on 16 vCPUs (AMD EPYC).", "r²SCAN single points at the full cutoff, on the fine mesh with a search for lower electronic states, and on the coarse mesh, in our DFT code, 9 runs (120 to 121 atoms): 32 to 38 s each on one H100.", "single points in PBEsol, RPBE, optB86b-vdW, in our DFT code, 4 runs (120 to 121 atoms): 10 to 34 s each on one H100.", "relaxations of a reference crystal or molecule in each functional, in our DFT code, 8 runs (1 to 8 atoms): 6 to 105 s each on 8 vCPUs (AMD EPYC, AMD EPYC 9755).", "a search for single sites' forms with the learned potential PET-MAD-S 1.6, which only proposes structures, 2 runs (120 atoms): 200 to 280 s each on 4 vCPUs (AMD EPYC).", "r²SCAN relaxations of one site, in our DFT code, 2 runs (120 atoms): 200 to 407 s each on 8 vCPUs (AMD EPYC 9755).", "a search for forms and paths with the learned potential PET-MAD-S 1.6, which only proposes structures (121 atoms): 2,559 s on 8 vCPUs (AMD EPYC).", "a stretch of the search for the lowest path, which is many r²SCAN relaxations and elastic bands, in our DFT code (121 atoms): 296 s on one H100."]}